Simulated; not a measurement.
{"formula": "Pd2HfAl", "space_group": "Fm-3m", "property": "sound speeds, the Debye temperature, and rough estimates of the thermal conductivity", "method": {"name": "Christoffel's equation for sound, starting from the crystal as relaxed in r²SCAN+rVV10", "program": "dft", "run_in": "r²SCAN+rVV10", "by_quantity": ["Debye temperature, longitudinal speed of sound, transverse speed of sound: r²SCAN+rVV10, from the elastic constants"], "in_general": "The elastic constants, from strained cells in the ground state's own method, give the speeds and the Debye temperature. Cahill's model gives the conductivity of a glass, and Slack's formula a rough one for the crystal, with no scattering calculated and the anharmonicity guessed from Poisson's ratio. In our test on 51 measured crystals, with r²SCAN's elastic constants, Slack's was typically off by a factor of 2.6, either way. The ground state's own program gives the stresses. Our own scripts fit the elastic constants to them, and apply the published formulas."}, "caution": "Some of these results are doubtful; see the notes after them.", "values": {"longitudinal_sound_speed_of_a_polycrystal_in_km/s": 4.38, "shear_sound_speed_of_a_polycrystal_in_km/s": 1.5, "Debye_mean_of_the_sound_speeds_in_km/s": 1.7, "highest_sound_speed_in_any_direction_in_km/s": 4.45, "lowest_sound_speed_in_any_direction_in_km/s": 1.31, "acoustic_impedance_of_a_polycrystal_in_MRayl": 47.2, "Debye_temperature_from_the_elastic_constants_in_K": 201, "least_lattice_thermal_conductivity_at_300_K_by_Cahill's_model_in_W/(m_K)": 0.6, "lattice_thermal_conductivity_at_300_K_by_Slack's_formula_in_W/(m_K)": null}, "structure": {"cell": {"a": 6.366}, "sites": [["Pd", "8c", 0.25, 0.25, 0.25], ["Hf", "4a", 0, 0, 0], ["Al", "4b", 0.5, 0.5, 0.5]], "relaxed_in": "r²SCAN+rVV10", "starting_structure": "a calculated one from the Materials Project"}, "notes_on_the_results": {"notes": ["Sound, from the elastic constants by the DFT code's r²SCAN+rVV10: in a polycrystal 4.38 km/s lengthwise and 1.50 in shear, from a bulk modulus of 175 GPa, a shear modulus of 24.2 GPa and a density of 10.77 g/cm³. Its acoustic impedance is 47.2 MRayl.", "The three waves' speeds in km/s are 4.30, 1.64 and 1.64 along a. Over all directions they range from 1.31 to 4.45.", "Debye temperature: 201 K, from a mean speed of 1.70 km/s, which is over the single crystal's directions and weights the slowest waves most.", "Cahill's model gives 0.60 W/(m K) at 300 K for the conductivity that its lattice would have as a glass, which is roughly the least that it could have.", "In r²SCAN+rVV10 it is a metal, whose electrons carry and scatter heat, so Slack's estimate is left out.", "A strain moves atoms by up to 0.07 Å, so a constant may depend on the strain's size."]}, "run_times": {"this_calculation": ["r²SCAN+rVV10 relaxation in a fixed cell for the elastic constants, 3 runs (4 atoms, 16×16×16 k-mesh): from 5 s (1 step) to 55 s (5 steps) on 16 vCPUs (AMD EPYC), summing to 1.7 min.", "r²SCAN+rVV10 single point for the elastic constants (4 atoms, 16×16×16 k-mesh): 10 s on 4 vCPUs (Intel Xeon).", "Together these used 28 vCPU-minutes."]}}